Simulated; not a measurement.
{"formula": "AuV2O6", "space_group": "P-1", "property": "a calculation that gave no result", "of": {"calculation": "the phonons' Boltzmann equation", "settings": {"functional": "r2SCAN+U", "temperature": 300, "grain": 100}}, "method": {"name": "the phonons' Boltzmann equation, for the crystal as relaxed in r²SCAN+U (U = 1 eV on V)", "program": "dft"}, "notes": ["The remaining notes are on the crystal's structure and ground state.", "r²SCAN+U can choose the wrong magnetic order, or give one to a crystal that really has none."], "caution": "The crystal's structure or ground state is in some doubt; see the notes after the results.", "structure": {"cell": {"a": 3.641, "b": 5.15, "c": 6.761, "alpha": 79.6, "beta": 87.22, "gamma": 79.11}, "sites": [["Au", "1a", 0, 0, 0], ["V", "2i", 0.2207, 0.5481, 0.6759], ["O", "2i", 0.1342, 0.8537, 0.7367], ["O", "2i", 0.2632, 0.3219, 0.8875], ["O", "2i", 0.2635, 0.4851, 0.3954]], "relaxed_in": "r²SCAN+U (U = 1 eV on V)", "starting_structure": "a guess, made by putting other elements into another crystal's structure, and relaxing or resizing it with learned potentials"}, "ground_state": {"method": "r²SCAN+U", "program": "dft", "energy_above_hull_meV_per_atom": 51, "magnetic_order": "antiferromagnetic"}, "notes_on_the_results": {"notes": ["The conductivity isn't settled, since in 4 of the 39 pairs of displaced supercells the electrons settled with other magnetic moments than the crystal's at rest.", "The remaining notes are on the crystal's structure and ground state.", "The crystal has moments on Au, which has no U, and in our tests on such compounds the gap in r²SCAN+U was typically a third of HSE06's."]}, "run_times": {"this_calculation": ["Drawing of randomly displaced supercells: 2 s on 4 vCPUs (AMD EPYC).", "r²SCAN+U single point, 82 runs (spin-polarised): from 17 s (54 atoms, 2×2×2 k-mesh) to 1.8 min (90 atoms, 18 k-points) on 16 vCPUs, summing to 56 min.", "Together these used 15 vCPU-hours."]}}